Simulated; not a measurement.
{"formula": "Rb2HfSi3O9", "space_group": "P6_3/m", "property": "band gap", "method": {"name": "HSE06, without phonons or spin–orbit coupling, but for the values that name the coupling", "program": "dft"}, "notes": ["HSE06's band edges were sought on its k-mesh, at points where the ground state's bands lie at or near their edges, and where its own levels pointed to a narrower gap. So a place that symmetry doesn't fix is usually taken from those bands, and is only rough.", "The change that spin–orbit coupling makes to the gap is from HSE06 made self-consistent with it.", "Coordinates of k are in the reciprocal axes of the conventional cell."], "structure": {"cell": {"a": 7.051, "c": 10.219}, "sites": [["Rb", "4f", "1/3", "2/3", 0.059], ["Hf", "2b", 0, 0, 0], ["Si", "6h", 0.3864, 0.1363, 0.25], ["O", "6h", 0.4952, 0.4046, 0.25], ["O", "12i", 0.0345, 0.7785, 0.6166]], "relaxed_in": "r²SCAN", "starting_structure": "a calculated one from the Open Quantum Materials Database"}, "values": {"band_gap_eV": 6.65, "gap_type": "indirect", "valence_top_at": "M", "conduction_bottom_at": "Γ", "least_direct_gap_eV": 6.88, "least_direct_gap_at": "near k = (0.03, 0.03, 0)", "band_gap_with_spin_orbit_eV": 6.65, "least_direct_gap_with_spin_orbit_eV": 6.88}, "ground_state": {"method": "r²SCAN", "program": "dft", "energy_above_hull_meV_per_atom": 0, "band_gap_eV": 5.61, "band_gap_with_spin_orbit_eV": 5.61, "magnetic_order": "none"}, "notes_on_the_results": {"on_the_method": {"known_error": "In our tests on 19 crystals other than halides to which it gave over 6 eV, HSE06 missed the measured gap, mostly an edge of absorption, by 0.65 eV on average, and was usually too narrow."}}, "run_times": {"this_property": ["HSE06 single point with band energies, 2 runs (30 atoms, 18 k-points): 37 s (bands at 3 k-points) and 38 s (bands at 2 k-points) on 16 vCPUs (Intel Xeon).", "HSE06+SOC single point with band energies (30 atoms, 18 k-points, bands at 2 k-points): 4.0 min on 32 vCPUs (Intel Xeon).", "Together these used 2.5 vCPU-hours."]}}